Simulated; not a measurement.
{"formula": "Hf5C4O", "space_group": "C2/m", "property": "relaxed structure and formation energy", "method": {"name": "r²SCAN", "program": "dft", "known_error": "On alloys and other crystals with few anions or none in our tests, it missed measured formation enthalpies by 0.05 eV per atom and volumes by 1.5% on average. Its competing phases and elements may have used one too. Put on one zero, their energies agreed within 0.13 meV per atom in nine of ten, but about one magnetic run in fifty ended in another state."}, "notes": ["A learned potential took the relaxation's first steps, and DFT finished it. No distortion of lower symmetry was looked for, except any that an order of spins or orbitals brings, so the crystal may be unstable against one.", "The values with spin–orbit coupling rest on a further run, with no atom moved. All the others leave it out.", "The hull is built from a list of measured and predicted phases of these elements, in the same method. Most of those were relaxed by a learned potential and then loosely by DFT, which in a few left the potential's cell as it was.", "In our tests the cohesive energies of 22 transition metals missed by 0.4 eV per atom on average, and a compound carries its elements' errors in proportion.", "The states at the Fermi level are averaged over about 0.1 eV.", "A label such as Hf1 counts that element's sites, in the structure's order.", "The formation energy is relative to hcp Hf, graphite and O₂ molecules.", "Our list of phases has no other structure of this formula, so none was compared."], "values": {"formation_energy_eV_per_atom": -1.466, "energy_above_hull_meV_per_atom": 15, "cohesive_energy_eV_per_atom": 7.98, "band_gap_eV": 0.0, "states_at_fermi_level_per_eV_per_atom": 0.22, "unenhanced_sommerfeld_coefficient_mJ_per_K2_per_mol_of_atoms": 0.51, "density_g_per_cm3": 12.83, "volume_Å3_per_atom": 12.38, "magnetic_order": "none", "formation_energy_with_spin_orbit_eV_per_atom": -1.464, "band_gap_with_spin_orbit_eV": 0.0, "states_at_fermi_level_with_spin_orbit_per_eV_per_atom": 0.22, "dimensions_of_bonding": 3, "is_polar": false, "nearest_neighbours_Å": {"Hf–C": 2.24, "Hf–O": 2.37}, "neighbours": {"Hf1": "6 C (4 at 2.33 and 2 at 2.35 Å) [HfC₆ octahedron]", "Hf2": "5 C (1 at 2.28, 2 at 2.29 and 2 at 2.34 Å) and 1 O at 2.37 Å [HfC₅O octahedron]", "Hf3": "4 C (2 at 2.24, 1 at 2.28 and 1 at 2.31 Å) and 2 O at 2.38 Å [HfC₄O₂ octahedron, angles 87 to 94°]", "C1": "6 Hf at 2.24 to 2.35 Å", "C2": "6 Hf (2 at 2.28, 2 at 2.29 and 2 at 2.33 Å)", "O": "6 Hf (2 at 2.37 and 4 at 2.38 Å)"}, "shortest_distances_of_other_pairs_Å": {"Hf–Hf": 3.19}, "lowest_mixture_of_other_formulas": [{"formula": "Hf6C5O", "space_group": "C2/m", "share_of_atoms": 0.686, "formation_energy_eV_per_atom": -1.422, "structure_is_from": "Alexandria"}, {"formula": "Hf10C8O", "space_group": "P-1", "share_of_atoms": 0.271, "formation_energy_eV_per_atom": -1.264, "structure_is_from": "our own calculations"}, {"formula": "HfO2", "space_group": "P2_1/c", "share_of_atoms": 0.043, "formation_energy_eV_per_atom": -3.802, "structure_is_from": "the Materials Project"}], "energy_above_that_mixture_meV_per_atom": 15}, "structure": {"cell": {"a": 10.836, "b": 3.27, "c": 8.021, "beta": 119.44}, "sites": [["Hf", "2a", 0, 0, 0], ["Hf", "4i", 0.2038, 0, 0.8078], ["Hf", "4i", 0.396, 0, 0.6083], ["C", "4i", 0.2016, 0, 0.3049], ["C", "4i", 0.4002, 0, 0.1036], ["O", "2c", 0, 0, 0.5]], "relaxed_in": "r²SCAN", "before_relaxation": {"source": "a calculated one from the Alexandria database", "space_group": "C2/m", "cell": {"a": 10.852, "b": 3.28, "c": 8.046, "beta": 119.42}, "sites": [["Hf", "2a", 0, 0, 0], ["Hf", "4i", 0.2038, 0, 0.8079], ["Hf", "4i", 0.3962, 0, 0.6082], ["C", "4i", 0.2017, 0, 0.3047], ["C", "4i", 0.4004, 0, 0.1035], ["O", "2c", 0, 0, 0.5]]}}, "notes_on_the_results": {"notes": ["The relaxed crystal is itself among the listed phases, one from Alexandria.", "No lower state came from starting with parallel spins."]}, "run_times": {"relaxation_and_ground_state": ["The learned potential PET-MAD, first guess at the structure, which DFT may not use (10 atoms): 9 s on 4 vCPUs (AMD EPYC).", "r²SCAN single point, 2 runs (10 atoms): 11 s (288 k-points, light settings) and 15 s (108 k-points, spin-polarised) on 4 vCPUs (AMD EPYC).", "r²SCAN single point, 3 runs (10 atoms): from 9 s (288 k-points, spin-polarised, light settings) to 13 s (735 k-points) on 16 vCPUs (AMD EPYC), summing to 33 s.", "r²SCAN relaxation, 2 runs (10 atoms): 12 s (300 k-points, 5 steps) and 18 s (735 k-points, 4 steps) on 16 vCPUs (AMD EPYC).", "r²SCAN single point with band energies (10 atoms, 400 k-points, bands at 482 k-points): 15 s on 16 vCPUs (AMD EPYC).", "r²SCAN single point with density of states (10 atoms, 144 k-points, 1,152-point k-mesh for the density of states): 10 s on 16 vCPUs (AMD EPYC).", "r²SCAN+SOC single point with density of states (10 atoms, 144 k-points, 1,152-point k-mesh for the density of states): 36 s on 16 vCPUs (AMD EPYC).", "Together these used 35 vCPU-minutes."]}}